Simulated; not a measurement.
{"formula": "TiNiP", "space_group": "P-62m", "property": "orbital make-up of the electronic states", "method": {"name": "r²SCAN, with Löwdin's projections of the states", "program": "our DFT code", "known_error": "In our tests on 61 crystals, our DFT code and VASP agreed within 0.05 eV on a centre and 1 point on a share nine times in ten, but another choice of orbitals often changes a share by 10 to 60% of itself, and typically moves a centre by 0.1 eV, or by 0.3 for an early metal's d and 0.7 for a metal's p."}, "notes": ["Our DFT code projects the states on free atoms' orbitals, made orthogonal by Löwdin's method, and our own script averages over energy, so counts and shares are approximate.", "A shell's centre is the mean energy of the middle 80% of its filled states, over all its element's atoms, and its marks are the means around their 10% and 90% points. Its count includes its share of the bonds, so a formally empty shell has one too.", "Energies are from the Fermi level, and states are counted down to −12 eV, or −17 for Ti 3d and P 3p. A shell may have gaps between its marks, so its centre is a mean and needn't be a level. Weight in a distant band can pull a mark far out, and the centre too.", "Densities of states are of both spins, and are converged to about 5%, except beside narrow peaks and in dips. Those at the Fermi level are averaged over about 0.1 eV, so beside a steep edge they take in its tail.", "The rest of the states lies in shells that aren't named, such as most elements' outer s, or in no orbital, as between the atoms. Most metals' empty p shells aren't projected on, so their neighbours' counts and shares take in part of that weight."], "caution": "The crystal's structure or ground state is in some doubt; see the notes after the results.", "structure": {"cell": {"a": 5.984, "c": 3.592}, "sites": [["Ti", "3f", 0.4093, 0, 0], ["Ni", "3g", 0.7453, 0, 0.5], ["P", "1a", 0, 0, 0], ["P", "2d", "1/3", "2/3", 0.5]], "relaxed_in": "r²SCAN", "starting_structure": "a calculated one from the Alexandria database"}, "values": {"filled_shells": {"Ti 3d": {"electrons_per_atom": 3.1, "centre_eV": -2.63, "lower_mark_eV": -7.0, "upper_mark_eV": -0.3}, "Ni 3d": {"electrons_per_atom": 8.8, "centre_eV": -2.75, "lower_mark_eV": -4.8, "upper_mark_eV": -1.2}, "P 3p": {"electrons_per_atom": 3.9, "centre_eV": -5.33, "lower_mark_eV": -7.3, "upper_mark_eV": -2.4}}, "states_at_the_fermi_level_per_eV_per_atom": 0.57, "mean_states_per_eV_per_atom_in_ranges_from_the_fermi_level": {"−1.5 to 0 eV": 0.61, "−0.3 to 0 eV": 0.65, "0 to 0.3 eV": 0.66, "0 to 1.5 eV": 0.72}, "shares_at_the_fermi_level_percent": {"Ti 3d": 67, "Ni 3d": 22, "P 3p": 4, "the rest": 7}, "states_at_the_fermi_level_per_eV_per_atom_of_its_element": {"Ti 3d": 1.15, "Ni 3d": 0.38, "P 3p": 0.064}}, "ground_state": {"method": "r²SCAN", "program": "our DFT code", "energy_above_hull_meV_per_atom": 40, "magnetic_order": "ferromagnetic"}, "notes_on_the_results": {"notes": ["Within 1.5 eV of the Fermi level the density of states, per eV and atom and averaged over about 0.1 eV, is highest (0.95) at −1.10 eV. Within 1.5 eV of the Fermi level it is lowest (0.31) at −0.45 eV.", "The remaining notes are on the crystal's structure and ground state.", "The crystal lies 40 meV per atom above another structure of this formula, one from the Materials Project in space group Pnma.", "DFT often gives a metal weak moments that the real one lacks, so this one's may not be real."]}, "run_times": {"this_property": ["Our DFT code, r²SCAN single point with density of states (9 atoms, 490 k-points, 3,042-point k-mesh for the density of states, spin-polarised): 45 s on 16 vCPUs (Intel Xeon)."]}}